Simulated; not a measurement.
{"material": "amorphous SiO₂/largely crystalline HfO₂ with an oxide layer of 50% Po and 50% Zr", "family": "dipole layers between amorphous silica and largely crystalline hafnia", "design": {"dopant": "Zr", "codopant": "Po", "share": 50}, "added_cations_1e14_per_cm2": {"Po": 3.63, "Zr": 3.63}, "method": "Learned potentials made this structure. NEP89 quenched the two films, and PET-MAD relaxed them, and then, with every mass set to 25 u, melted the middle of the stack at 5000 K, held it at 3200 K for 4.5 ps, cooled it to 1400 K in 9 ps and then to 100 K, and relaxed it. r²SCAN at 500 eV (PAW, Γ point, dipole correction) then relaxed it for up to 12 steps, towards 0.12 eV/Å. Atoms tagged 0 stayed where the potentials put them, and those tagged 2 moved as one body. The undoped stacks' and crystalline oxides' values were calculated beforehand in the DFT code, with the same PAW files. A threshold shift is the vacuum step of a blank, which is the same stack with a layer of HfO₂, less this stack's.", "check_against_measurements": "This method missed its check: for six elements, differences between mean shifts were 0.32 V off, where 0.25 was allowed and predicting no change gives 0.44. That supports a large change's direction, and not its size. The other quantities are unchecked. No measured shift was compared for Po. No measured shift was compared for Zr.", "limits": "There is no silicon channel, gate metal or fixed charge, and the layer was put at the interface by hand. The potentials have no explicit long-range electrostatics. PET-MAD's energies favour large dipoles more than r²SCAN's do, so it probably exaggerates differences between layers. The slab's free faces can set its gap. The melt's height is fixed by an assumed volume for each oxide, which the added thickness mostly repeats.", "note": "This is one small glass. Its step scatters from glass to glass by 0.6 to 1.2 V, depending on the layer, so only the mean of many is a prediction. A state's shares are as the DFT code divides it among the atoms, and another division would give other shares.", "zero_of_the_shifts": "The blank only adds HfO₂ to HfO₂, which should shift nothing, yet its vacuum step lies 0.26 ± 0.05 V from that of the stack with no layer, for an unknown cause. So the zero of these shifts is unsure by about that much, and those from the blank were mostly more negative than the measured ones.", "threshold_shift_of_all_cells_V": {"mean": -0.656, "standard_error": 0.065, "cells": 125, "mean_from_the_stack_with_no_layer": -0.385}, "r2SCAN": {"vacuum_step_hafnia_less_silica_eV": -0.747, "slab_gap_eV": 2.623, "highest_filled_state_shares": {"Si": 0.02, "O": 0.86, "Hf": 0.01, "Zr": 0.01, "Po": 0.09}, "lowest_empty_state_shares": {"Si": 0.01, "O": 0.47, "Hf": 0.0, "Zr": 0.01, "Po": 0.5}, "threshold_shift_V": -0.671, "largest_force_left_eV_per_angstrom": 0.068, "dopants": {"Po": {"effective_coordination_number": 4.39, "oxygen_bond_angstrom": 2.131, "share_of_its_oxygens_on_Si": 0.5, "share_of_its_oxygens_on_Hf": 0.39}, "Zr": {"effective_coordination_number": 6.45, "oxygen_bond_angstrom": 2.138, "share_of_its_oxygens_on_Si": 0.27, "share_of_its_oxygens_on_Hf": 0.64}}, "Si_O_Si_bridges": 40, "oxygens_on_one_Si": 16, "O_O_bonds": 0}, "structure_from_the_learned_potentials": {"cell_angstrom": [10.5, 10.5, 30.0], "elements": "Si O O Si Si Si Si O O Si Si O Si O O O O O O Si O O Si O O O O Si O Si O Si O O O O O O Si O O O Si O Si O Si Si O Si O Si Si O O Si O O O O O O O Si O Si O O O O O O O O O Hf Hf Hf O O O Hf O Hf O Hf O Hf Hf Hf O O O Hf O O Hf Hf O O Hf Hf O O O Hf O O Hf O O Hf O O O O O Hf Hf O O Hf O O Hf O O Hf Hf O O O O O O O O O O O Hf O O O O Zr O O O O O O Zr Po O O O O O Po O Zr Po O O Po O Zr", "tags": "000110000011010101110110011001011111011101001111100011011110010010101010121212222212222122112112112121211122111211212122112212222111211211211122111111111111111111111111", "positions_angstrom": [[0.76, 0.581, 6.192], [4.452, 4.374, 8.358], [8.65, 3.185, 7.081], [3.181, 7.732, 15.806], [8.359, 5.252, 10.176], [4.683, 7.5, 6.891], [5.706, 1.906, 6.284], [0.191, 9.733, 6.898], [2.17, 0.05, 5.539], [8.631, 1.666, 6.492], [5.761, 3.72, 11.322], [7.142, 4.197, 10.556], [9.533, 9.768, 8.041], [0.394, 0.455, 14.687], [4.379, 6.017, 6.278], [8.535, 10.334, 12.46], [1.183, 1.844, 7.117], [1.683, 10.362, 11.132], [5.98, 2.139, 11.72], [7.561, 9.121, 12.963], [5.341, 3.475, 6.02], [8.481, 7.805, 13.15], [5.165, 5.482, 16.222], [3.704, 10.429, 7.794], [3.813, 7.754, 8.247], [5.569, 10.014, 9.636], [9.142, 5.875, 11.418], [9.352, 4.511, 7.685], [2.787, 3.875, 6.381], [10.314, 0.039, 16.127], [4.206, 8.718, 5.901], [7.14, 9.926, 15.907], [10.201, 9.836, 9.521], [6.696, 8.669, 16.87], [6.839, 9.506, 14.352], [6.463, 8.81, 11.822], [7.197, 1.58, 5.742], [4.264, 7.864, 10.737], [3.304, 4.308, 9.491], [5.75, 4.339, 12.845], [8.646, 0.603, 7.734], [4.265, 3.909, 10.741], [1.56, 3.396, 7.328], [2.054, 3.38, 8.874], [3.154, 7.375, 9.657], [8.721, 10.228, 16.002], [9.73, 7.033, 12.425], [3.062, 0.718, 11.386], [1.769, 8.182, 9.703], [7.62, 7.162, 8.04], [9.89, 1.242, 5.499], [4.726, 0.668, 8.824], [5.135, 9.214, 11.022], [2.752, 1.799, 12.532], [8.622, 8.436, 8.037], [0.789, 9.154, 10.537], [7.492, 6.532, 9.545], [3.713, 1.297, 9.964], [6.266, 0.723, 16.299], [9.582, 4.357, 9.281], [0.354, 4.46, 7.049], [0.045, 8.19, 11.611], [4.675, 0.869, 5.564], [4.265, 4.461, 6.733], [4.215, 10.191, 11.916], [3.661, 10.243, 6.169], [2.767, 5.806, 9.804], [8.454, 5.859, 7.456], [0.476, 9.217, 16.744], [5.608, 1.663, 7.901], [6.668, 5.668, 16.839], [6.298, 7.531, 7.153], [4.996, 10.323, 18.79], [6.636, 1.61, 24.499], [4.981, 5.203, 20.822], [5.198, 1.609, 22.973], [3.653, 10.413, 20.357], [10.453, 5.104, 22.969], [6.31, 10.358, 22.686], [9.081, 5.103, 24.437], [3.784, 6.864, 22.494], [10.448, 1.608, 22.97], [0.051, 6.228, 13.527], [5.196, 8.61, 22.979], [3.782, 10.362, 22.491], [7.783, 10.357, 24.071], [9.042, 3.348, 22.486], [3.504, 6.91, 20.368], [7.786, 6.856, 24.072], [7.787, 3.353, 24.069], [10.458, 10.242, 19.165], [7.791, 2.808, 17.511], [3.825, 8.614, 24.451], [1.172, 4.939, 19.137], [5.573, 3.36, 19.217], [9.036, 6.858, 22.487], [0.962, 1.513, 19.175], [8.843, 10.347, 20.339], [1.384, 8.609, 24.498], [10.275, 5.214, 20.732], [2.533, 6.858, 24.076], [8.802, 3.324, 20.433], [6.319, 3.357, 22.678], [10.194, 1.64, 20.848], [2.559, 4.953, 20.577], [3.822, 3.233, 20.363], [1.07, 3.356, 22.678], [6.642, 5.105, 24.499], [9.588, 3.244, 16.842], [2.363, 0.13, 18.412], [4.982, 7.025, 18.988], [2.535, 3.356, 24.072], [2.668, 1.592, 15.656], [2.414, 1.554, 20.6], [1.062, 6.858, 22.685], [4.947, 8.692, 20.869], [1.06, 10.359, 22.685], [8.984, 6.956, 20.361], [2.531, 10.36, 24.075], [9.077, 8.608, 24.442], [10.182, 3.325, 18.886], [0.782, 5.225, 15.095], [3.826, 1.609, 24.448], [3.791, 3.355, 22.49], [6.063, 5.294, 19.044], [6.311, 6.859, 22.688], [1.39, 5.106, 24.498], [10.447, 8.609, 22.971], [5.202, 5.106, 22.974], [10.022, 7.138, 18.481], [7.693, 1.745, 20.216], [7.682, 8.602, 20.62], [9.033, 10.359, 22.484], [1.989, 6.722, 18.932], [4.924, 1.543, 20.894], [6.637, 8.608, 24.501], [7.734, 5.004, 20.207], [7.568, 10.322, 18.742], [1.384, 1.612, 24.5], [7.556, 6.953, 18.739], [1.254, 8.629, 18.532], [2.388, 3.202, 18.75], [3.83, 5.107, 24.443], [9.076, 1.603, 24.444], [3.341, 9.114, 14.968], [1.31, 2.088, 14.017], [4.548, 6.81, 15.573], [1.936, 6.753, 15.561], [10.307, 3.27, 14.971], [4.28, 4.991, 17.519], [7.692, 2.36, 13.89], [10.192, 8.481, 20.876], [3.12, 3.412, 16.665], [5.635, 2.578, 13.912], [4.997, 4.07, 15.389], [1.195, 4.424, 17.046], [9.399, 5.289, 16.335], [10.428, 2.187, 12.438], [2.467, 8.741, 20.282], [8.544, 1.818, 12.05], [2.269, 3.911, 14.692], [6.256, 8.73, 19.146], [3.718, 0.03, 16.654], [4.42, 2.05, 17.469], [0.027, 1.4, 17.106], [8.478, 7.07, 16.892], [3.043, 8.385, 17.334], [6.37, 1.605, 18.35]]}, "structure_after_r2SCAN": {"cell_angstrom": [10.5, 10.5, 30.0], "elements": "Si O O Si Si Si Si O O Si Si O Si O O O O O O Si O O Si O O O O Si O Si O Si O O O O O O Si O O O Si O Si O Si Si O Si O Si Si O O Si O O O O O O O Si O Si O O O O O O O O O Hf Hf Hf O O O Hf O Hf O Hf O Hf Hf Hf O O O Hf O O Hf Hf O O Hf Hf O O O Hf O O Hf O O Hf O O O O O Hf Hf O O Hf O O Hf O O Hf Hf O O O O O O O O O O O Hf O O O O Zr O O O O O O Zr Po O O O O O Po O Zr Po O O Po O Zr", "tags": "000110000011010101110110011001011111011101001111100011011110010010101010121212222212222122112112112121211122111211212122112212222111211211211122111111111111111111111111", "positions_angstrom": [[0.76, 0.581, 6.192], [4.452, 4.374, 8.358], [8.65, 3.185, 7.081], [3.422, 7.84, 15.666], [8.369, 5.266, 10.171], [4.683, 7.5, 6.891], [5.706, 1.906, 6.284], [0.191, 9.733, 6.898], [2.17, 0.05, 5.539], [8.631, 1.666, 6.492], [5.79, 3.699, 11.291], [7.161, 4.202, 10.521], [9.533, 9.768, 8.041], [0.635, 0.498, 14.619], [4.379, 6.017, 6.278], [8.649, 10.388, 12.334], [1.183, 1.844, 7.117], [1.688, 10.402, 11.14], [6.049, 2.13, 11.693], [7.664, 9.198, 12.881], [5.341, 3.475, 6.02], [8.532, 7.855, 13.132], [5.394, 5.544, 16.135], [3.704, 10.429, 7.794], [3.813, 7.754, 8.247], [5.577, 10.005, 9.604], [9.151, 5.883, 11.42], [9.352, 4.511, 7.685], [2.787, 3.875, 6.381], [10.513, 0.129, 16.053], [4.206, 8.718, 5.901], [7.33, 10.041, 15.811], [10.229, 9.843, 9.506], [6.996, 8.753, 16.761], [6.976, 9.674, 14.255], [6.536, 8.865, 11.777], [7.197, 1.58, 5.742], [4.343, 7.832, 10.724], [3.309, 4.306, 9.496], [5.797, 4.342, 12.805], [8.646, 0.603, 7.734], [4.288, 3.9, 10.727], [1.56, 3.396, 7.328], [2.054, 3.38, 8.874], [3.193, 7.373, 9.673], [8.903, 10.406, 15.873], [9.762, 7.051, 12.407], [3.095, 0.716, 11.365], [1.834, 8.218, 9.732], [7.62, 7.162, 8.04], [9.89, 1.242, 5.499], [4.726, 0.668, 8.824], [5.178, 9.207, 11.0], [2.881, 1.841, 12.485], [8.622, 8.436, 8.037], [0.819, 9.18, 10.532], [7.502, 6.547, 9.546], [3.724, 1.307, 9.945], [6.382, 0.788, 16.216], [9.582, 4.357, 9.281], [0.354, 4.46, 7.049], [0.068, 8.198, 11.579], [4.675, 0.869, 5.564], [4.265, 4.461, 6.733], [4.227, 10.165, 11.875], [3.661, 10.243, 6.169], [2.781, 5.808, 9.812], [8.454, 5.859, 7.456], [0.609, 9.287, 16.695], [5.608, 1.663, 7.901], [6.9, 5.752, 16.717], [6.298, 7.531, 7.153], [5.216, 10.347, 18.607], [6.974, 1.721, 24.363], [5.281, 5.325, 20.69], [5.536, 1.72, 22.837], [3.933, 10.506, 20.238], [10.792, 5.215, 22.833], [6.648, 10.469, 22.55], [9.419, 5.214, 24.301], [4.122, 6.975, 22.358], [10.786, 1.72, 22.834], [0.101, 6.266, 13.503], [5.534, 8.721, 22.843], [4.12, 10.473, 22.355], [8.121, 10.468, 23.935], [9.381, 3.46, 22.35], [3.792, 6.998, 20.252], [8.124, 6.968, 23.936], [8.125, 3.465, 23.933], [10.682, 10.377, 19.073], [7.978, 2.839, 17.341], [4.163, 8.725, 24.315], [1.45, 5.049, 19.02], [5.877, 3.496, 19.104], [9.374, 6.97, 22.351], [1.239, 1.629, 19.072], [9.084, 10.51, 20.231], [1.722, 8.72, 24.362], [10.574, 5.308, 20.604], [2.872, 6.97, 23.94], [9.104, 3.46, 20.33], [6.657, 3.468, 22.542], [10.498, 1.788, 20.723], [2.861, 5.045, 20.437], [4.113, 3.332, 20.228], [1.408, 3.468, 22.542], [6.98, 5.216, 24.363], [9.765, 3.322, 16.749], [2.581, 0.206, 18.334], [5.255, 7.134, 18.859], [2.873, 3.468, 23.936], [2.922, 1.702, 15.564], [2.719, 1.662, 20.488], [1.401, 6.97, 22.549], [5.279, 8.819, 20.734], [1.399, 10.471, 22.549], [9.289, 7.075, 20.241], [2.869, 10.471, 23.939], [9.415, 8.72, 24.306], [10.427, 3.448, 18.736], [1.032, 5.32, 15.014], [4.164, 1.72, 24.312], [4.13, 3.466, 22.354], [6.358, 5.412, 18.92], [6.649, 6.971, 22.552], [1.728, 5.217, 24.362], [10.786, 8.72, 22.835], [5.54, 5.217, 22.838], [10.276, 7.246, 18.343], [7.997, 1.881, 20.1], [8.009, 8.715, 20.488], [9.371, 10.47, 22.348], [2.242, 6.836, 18.853], [5.258, 1.626, 20.696], [6.975, 8.719, 24.365], [8.028, 5.124, 20.081], [7.786, 10.452, 18.648], [1.722, 1.723, 24.364], [7.837, 7.06, 18.606], [1.469, 8.73, 18.491], [2.624, 3.295, 18.641], [4.168, 5.219, 24.307], [9.414, 1.715, 24.308], [3.71, 9.215, 14.863], [1.492, 2.172, 13.982], [4.749, 6.848, 15.468], [2.15, 6.912, 15.346], [10.51, 3.379, 14.886], [4.505, 5.079, 17.437], [7.814, 2.43, 13.83], [10.568, 8.536, 20.706], [3.355, 3.492, 16.591], [5.764, 2.609, 13.867], [5.239, 4.086, 15.35], [1.497, 4.581, 16.932], [9.636, 5.373, 16.321], [10.553, 2.216, 12.412], [2.776, 8.836, 20.182], [8.685, 1.877, 12.016], [2.493, 4.014, 14.571], [6.547, 8.814, 19.026], [3.964, 0.094, 16.594], [4.614, 2.114, 17.468], [0.261, 1.496, 17.005], [8.765, 7.168, 16.781], [3.228, 8.486, 17.193], [6.564, 1.7, 18.3]]}, "run_times": ["melt and quench of 2 cells with the learned potential PET-MAD, 64 runs (168 atoms): 2,238 to 5,325 s each on 4 vCPUs (AMD EPYC, Intel Xeon).", "r²SCAN relaxation, 127 runs (168 atoms): 553 to 5,381 s each on 16 vCPUs (AMD EPYC, Intel Xeon).", "HSE06 single point, 4 runs (168 atoms): 785 to 1,457 s each on 16 vCPUs (AMD EPYC, Intel Xeon)."]}